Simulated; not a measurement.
{"formula": "Li2CoCrS4", "space_group": "C2/m", "property": "relaxed structure and formation energy", "method": {"name": "r²SCAN", "program": "dft", "known_error": "On compounds other than oxides and halides in our tests, it missed measured formation enthalpies by 0.06 eV per atom and volumes by 1.6% on average. Its competing phases and elements may have used any of our builds. Put on one zero, their energies agreed within 0.13 meV per atom in nine of ten, but about one magnetic run in fifty ended in another state."}, "notes": ["A learned potential took the relaxation's first steps, and DFT finished it. No distortion of lower symmetry was looked for, except any that an order of spins or orbitals brings, so the crystal may be unstable against one.", "The hull is built from a list of measured and predicted phases of these elements, in the same method. Most of those were relaxed by a learned potential and then loosely by DFT, which in a few left the potential's cell as it was.", "In our tests the cohesive energies of 22 transition metals missed by 0.4 eV per atom on average, and a compound carries its elements' errors in proportion.", "A label such as S1 counts that element's sites, in the structure's order.", "Our list of phases has no other structure of this formula, so none was compared.", "Its gap is called direct or indirect in the zone of the magnetic cell, which is twice as large as the crystal's primitive cell and folds its bands.", "r²SCAN can choose the wrong magnetic order, or give one to a crystal that really has none."], "caution": "Some of these results are doubtful; see the notes after them.", "values": {"formation_energy_eV_per_atom": -1.073, "energy_above_hull_meV_per_atom": 23, "cohesive_energy_eV_per_atom": 3.97, "band_gap_eV": 1.1, "gap_is_direct": false, "least_direct_gap_eV": 1.2, "density_g_per_cm3": 3.5, "volume_Å3_per_atom": 15.0, "magnetic_order": "antiferromagnetic", "kind_of_order_is_decided_in_this_method": true, "net_moment_μB_per_formula_unit": 0.0, "dimensions_of_bonding": 3, "is_polar": false, "nearest_neighbours_Å": {"Co–S": 2.31, "Cr–S": 2.39, "Li–S": 2.5}, "neighbours": {"Li": "6 S (1 at 2.50, 4 at 2.59 and 1 at 2.73 Å) [LiS₆ octahedron, angles 82 to 98°]", "Co": "6 S (4 at 2.31 and 2 at 2.32 Å) [CoS₆ octahedron, angles 85 to 95°]", "Cr": "6 S at 2.39 Å [CrS₆ octahedron, angles 85 to 95°]", "S1": "1 Co at 2.32 Å, 2 Cr at 2.39 Å and 3 Li (1 at 2.50 and 2 at 2.59 Å)", "S2": "2 Co at 2.31 Å, 1 Cr at 2.39 Å and 3 Li (2 at 2.59 and 1 at 2.73 Å)"}, "shortest_distances_of_other_pairs_Å": {"Li–Co": 2.93, "Li–Cr": 2.98, "Li–Li": 3.34, "Co–Co": 3.42, "Cr–Cr": 3.42, "Co–Cr": 3.43}, "lowest_mixture_of_other_formulas": [{"formula": "LiCoS2", "space_group": "P-3m1", "share_of_atoms": 0.5, "formation_energy_eV_per_atom": -0.894, "structure_is_from": "the Materials Project"}, {"formula": "LiCrS2", "space_group": "P-3m1", "share_of_atoms": 0.5, "formation_energy_eV_per_atom": -1.299, "structure_is_from": "the Materials Project"}], "energy_above_that_mixture_meV_per_atom": 23}, "structure": {"cell": {"a": 13.182, "b": 3.418, "c": 5.947, "beta": 116.36}, "sites": [["Li", "4i", 0.2479, 0, 0.2397], ["Co", "2a", 0, 0, 0], ["Cr", "2d", 0, 0.5, 0.5], ["S", "4i", 0.11, 0, 0.7851], ["S", "4i", 0.395, 0, 0.7394]], "relaxed_in": "r²SCAN", "before_relaxation": {"source": "a calculated one, made by putting other elements into a structure from the Materials Project or the Crystallography Open Database and relaxing it with the learned potential PET-OMat", "space_group": "C2/m", "cell": {"a": 13.111, "b": 3.435, "c": 5.966, "beta": 116.52}, "sites": [["Li", "4i", 0.2481, 0, 0.2384], ["Co", "2a", 0, 0, 0], ["Cr", "2d", 0, 0.5, 0.5], ["S", "4i", 0.1087, 0, 0.7839], ["S", "4i", 0.3962, 0, 0.7425]]}}, "notes_on_the_results": {"notes": ["Through its 6 S, Li shares faces with 1 Co and 1 Cr, edges with 6 Li, and corners with 6 Co and 6 Cr. Through its 6 S, Co shares faces with 2 Li, edges with 2 Co and 4 Cr, and corners with 12 Li. Through its 6 S, Cr shares faces with 2 Li, edges with 4 Co and 2 Cr, and corners with 12 Li.", "The formation energy is relative to bcc Li, ferromagnetic fcc Co (lower in r²SCAN than its usual form), antiferromagnetic bcc Cr and orthorhombic S₈.", "Without a U, the gap in r²SCAN of a compound with moments on an open d shell can be several times too narrow."]}, "run_times": {"relaxation_and_ground_state": ["The learned potential PET-OMat, first guess at the structure, which DFT may not use (8 atoms): 8 s on 4 vCPUs (AMD EPYC).", "r²SCAN single point, 17 runs: from 6 s (8 atoms, 48 k-points, light settings) to 41 s (8 atoms, 240 k-points, spin-polarised, light settings) on 4 vCPUs (Intel Xeon), summing to 4.4 min.", "r²SCAN single point, 11 runs (spin-polarised): from 15 s (8 atoms, 288 k-points, light settings) to 34 s (16 atoms, 144 k-points, light settings) on 16 vCPUs (Intel Xeon), summing to 3.9 min.", "r²SCAN relaxation, 2 runs (spin-polarised): 11 s (8 atoms, 80 k-points, 6 steps) and 16 s (16 atoms, 48 k-points, 5 steps) on 16 vCPUs (Intel Xeon).", "r²SCAN single point with band energies, 4 runs (16 atoms, 200 k-points, spin-polarised): from 32 s (bands at 15 k-points) to 59 s (bands at 144 k-points) on 16 vCPUs (Intel Xeon), summing to 2.8 min.", "Together these used 2.2 vCPU-hours."]}}